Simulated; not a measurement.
{"formula": "Rb2Mg3GeAs4", "space_group": "C222", "property": "orbital make-up of the electronic states", "method": {"name": "r²SCAN+rVV10, with Löwdin's projections of the states", "program": "our DFT code", "known_error": "In our tests on 61 crystals, our DFT code and VASP agreed within 0.05 eV on a centre and 1 point on a share nine times in ten, but another choice of orbitals often changes a share by 10 to 60% of itself, and typically moves a centre by 0.1 eV, or by 0.3 for an early metal's d and 0.7 for a metal's p."}, "notes": ["Our DFT code projects the states on free atoms' orbitals, made orthogonal by Löwdin's method, and our own script averages over energy, so counts and shares are approximate.", "A shell's centre is the mean energy of the middle 80% of its filled states, over all its element's atoms, and its marks are the means around their 10% and 90% points. Its count includes its share of the bonds, so a formally empty shell has one too.", "Energies are from the valence-band top, and states are counted down to −17 eV. A shell may have gaps between its marks, so its centre is a mean and needn't be a level. Weight in a distant band can pull a mark far out, and the centre too.", "The shares of the highest filled and the lowest empty state are means over any states that are degenerate with them. Those within 0.3 eV can differ, since a flatter band nearby can outweigh that state.", "The rest of the states lies in shells that aren't named, such as most elements' outer s, or in no orbital, as between the atoms. Most metals' empty p shells aren't projected on, so their neighbours' counts and shares take in part of that weight.", "These states are calculated without spin–orbit coupling, which would split Rb 4p."], "caution": "The crystal's structure or ground state is in some doubt; see the notes after the results.", "values": {"filled_shells": {"Rb 4p": {"electrons_per_atom": 6.0, "centre_eV": -11.43, "lower_mark_eV": -11.6, "upper_mark_eV": -11.2}, "Ge 4s": {"electrons_per_atom": 1.3, "centre_eV": -9.07, "lower_mark_eV": -12.1, "upper_mark_eV": -6.7}, "Ge 4p": {"electrons_per_atom": 2.6, "centre_eV": null, "lower_mark_eV": null, "upper_mark_eV": -2.0}, "As 4s": {"electrons_per_atom": 1.8, "centre_eV": -9.87, "lower_mark_eV": -11.7, "upper_mark_eV": -5.2}, "As 4p": {"electrons_per_atom": 4.4, "centre_eV": -1.78, "lower_mark_eV": -4.1, "upper_mark_eV": -0.4}}, "shares_within_0.3_eV_of_the_valence_band_top_percent": {"As 4p": 95, "As 4s": 1, "the rest": 4}, "shares_within_0.3_eV_of_the_conduction_band_bottom_percent": {"As 4p": 44, "Ge 4s": 25, "As 4s": 3, "Ge 4p": 1, "the rest": 27}, "shares_of_the_highest_filled_state_percent": {"As 4p": 96, "As 4s": 1, "the rest": 2}, "shares_of_the_lowest_empty_state_percent": {"As 4p": 44, "Ge 4s": 27, "As 4s": 2, "the rest": 27}}, "structure": {"cell": {"a": 6.097, "b": 14.47, "c": 6.094}, "sites": [["Rb", "4k", 0.25, 0.25, 0.2545], ["Mg", "2a", 0, 0, 0], ["Mg", "2b", 0, 0.5, 0], ["Mg", "2c", 0.5, 0, 0.5], ["Ge", "2d", 0, 0, 0.5], ["As", "8l", 0.2334, 0.1037, 0.7336]], "relaxed_in": "r²SCAN+rVV10", "starting_structure": "a calculated one, made by putting other elements into a structure from the Materials Project or the Crystallography Open Database and relaxing it with the learned potential PET-OMat"}, "ground_state": {"method": "r²SCAN+rVV10", "program": "our DFT code", "energy_above_hull_meV_per_atom": 10, "magnetic_order": "none"}, "notes_on_the_results": {"notes": ["Part of Ge 4p lies far down, among the s bands, which pull its lower mark down to −10.2 eV, and can pull its centre too, which comes out at −4.65 eV, so neither is given as a value.", "The highest energy at which Rb 4p holds most of the states is −11.22 eV, and the next band begins 0.75 eV above that.", "The remaining notes are on the crystal's structure and ground state.", "At its size, the gap in r²SCAN+rVV10 is typically 20 to 40% too narrow, by our tests, and can be under half the real one."]}, "run_times": {"this_property": ["Our DFT code, r²SCAN+rVV10 single point with density of states (10 atoms, 5×5×5 k-mesh, 900-point k-mesh for the density of states): 34 s on 16 vCPUs (Intel Xeon)."]}}